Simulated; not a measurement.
{"film": "amorphous In–Ga–Zn oxide (In:Ga:Zn = 1:3:6)", "defect": "one or two trapped holes", "series": "Trapped holes in amorphous In–Ga–Zn oxide (In:Ga:Zn = 1:3:6), from site to site", "method": "Plane-wave PAW DFT in our DFT code, at the one k-point (¼, ¼, ¼) and at the film's own fixed lattice. r²SCAN found the structures, with the middle of a smooth cutoff at 330 eV in the searches and then at 540 eV. HSE06, DD-PBE0 and HISS are single points at those structures, at 510 eV. DD-PBE0 has 1/ε∞ = 0.288 of exact exchange, by the film's calculated ε∞, and HISS is a double range-separated hybrid. An even number of electrons was relaxed without spin, and then tested for a lower magnetic state in r²SCAN, but not in the hybrids. \"HSE06, relaxed\" is no single point, but has each structure converged again in HSE06. At each charge DFT relaxed starting structures about the site. Where a first round of those gave a form of the wanted sort, with an even number of electrons, a learned potential proposed more. The lowest form of that sort was taken, which needn't be the lowest in the cell. Where hops were searched, it then settled, step by step, into any lower minimum that it reaches with its charge kept, either over less than 0.2 eV or, if that minimum is no hop away, by a way no higher than its lowest hop. The film wasn't annealed about it. No atom comes or goes, and charge 0 is the perfect film. At +2 two O are bonded, as a peroxide. The first starts lay within about 3.5 Å of the chosen O, and were followed wherever they relaxed to. At +1 one hole is trapped, within 4.2 Å of the chosen O, and may lie on other atoms. A single hole counts as trapped if two atoms have at least 0.45 of its spin in r²SCAN, by Hirshfeld's moments. r²SCAN tends to spread a hole, and to distort the film too little about it. It may find none where a hybrid would, and the hybrids' single points may bind one too weakly. That, or a missed form, would make the correlation energy U too low. So a hole was also relaxed in HSE06 directly, with the metals pushed back from one O near the defect, and the spin set there. It began from r²SCAN's lowest minimum, or from the form with no hole, and r²SCAN's starts may include its result. In \"HSE06, relaxed\", levels and comparisons between sites take the lower of the two forms, unless that hole went over 4.2 Å away. Where it's over 0.1 eV the lower, those comparisons leave out the other methods' values that involve this charge, as a film's means always do. They leave out those values in every method where HSE06's hole didn't stay at the defect, and r²SCAN's lies over 0.2 eV above one that spread or went elsewhere. A formation energy has the Fermi level at the same method's conduction edge and has Kumagai and Oba's correction for a charge's images. A level (q/q′) is the Fermi level at which those charges' lowest forms tie. Unless they say otherwise, levels are counted from the same method's conduction edge in the perfect cell, with its atoms at rest, so a positive one is in the band. The valence edge is that cell's highest filled level, and a level under it means that the holes would rather be in the band. Two charges' forms may lie at different places, and what is calculated from both then includes the energy of that move. The edges are from a 2×2×2 mesh through Γ. Electrons that spread over more than a quarter of the atoms are the band's, and give no value. Atoms' charges and spins, lengths and harmonic wavenumbers are r²SCAN's, the last with all but the defect's own atoms held. A free energy adds the ideal gases, those atoms' modes and an O₂'s spin states, less the chosen O's three modes for each O of the film that those atoms include or replace, and no other change in the film's vibrations or edges. To see whether the glass itself had relaxed, each of r²SCAN's forms was undone and relaxed, which can miss a gain. A form one hop away wasn't, and may include one. It's the end of a hop that was recorded, and others may end lower. In, Ga and Zn count as bonded to O, F or N within 2.65, 2.35 and 2.5 Å, and to Cl within 0.35 more. Two anions are bonded within 2.1 Å, or 2.3 with Cl. A metal's count of O leaves out an added O₂. Its bond to O is broken or made if it passes that length by 0.15 Å on both sides. Coordinates are in Å from the middle of the defect's anions, or from the O that has most of a lone hole, as are a form's distances to the chosen site and to other forms. The film's change leaves out any atom that is added or taken out, with its bonds.", "film's_making": "The film is modelled by 8 cubic, periodic and stoichiometric cells of 154 atoms, with no surface and no hydrogen of their own. A learned potential cooled each from a melt, at 10 K/ps from 1,900 to 700 K, at no pressure. r²SCAN relaxed the cells to zero pressure, though a cube keeps a shear stress of about 1 GPa, and aged them: it put a vacancy (neutral, and +2) or a proton at each O, or a hydride beside each metal atom, relaxed, undid that and relaxed again, and kept any form that was over 0.04 eV lower with no O–O or metal–metal bond. A wider search can still find lower ones. A sputtered or ALD film isn't made so, and its structure may differ.", "known_errors": "At 30 sites of ten such defects in three compositions, r²SCAN's search was repeated with up to twice the starts and other random shakes. Of their 55 forms, 51 kept their energy within 0.05 eV. The other four differed by 0.3 to 0.5 eV (20 to 35% of r²SCAN's mean gap), two each way, so a search can miss a lower form. In cells four times as large, relaxed again in r²SCAN at the lower cutoff and with no new search, 55 formation energies moved by 0.13 eV, and 39 levels by 0.12 (root mean squares; both about 9% of that gap). Those of charged added O, of two holes and of two trapped electrons moved by up to 0.5. One lone hole spread further there. At the same structures, 16 r²SCAN levels differed in VASP by 0.04 eV, and 47 formation energies by 0.08 (root mean squares; 3 and 6% of that gap). From each method's conduction edge, 27 two-electron levels of added O, and of N, F or Cl in an O's place, lay on average 0.60 eV higher in r²SCAN than in the RPA with G₀W₀'s edge, and 0.42 higher in HSE06 (20 and 14% of G₀W₀'s gap). DD-PBE0's and HISS's differed from the RPA's by 2 and 4% of it (root mean squares).", "lab_check": "No energy or level of this defect in an amorphous film was compared with a measurement, so those and their trends with composition are unchecked. We found no sound measured energy of a peroxide of In, Ga or Zn. In crystals, the enthalpies of making Li₂O₂, SrO₂ and BaO₂ from their metals' oxides and O₂ were compared with measured ones, at 298 K and with r²SCAN's harmonic modes. HSE06's were too high by 0.29 eV for each added O (a root mean square; 49% of their size), which misses our bar of 0.2 eV, DD-PBE0's by 49%, HISS's by 41% and r²SCAN's by 27%. HSE06's changes between metals were off by 17% of the measured changes, within our bar of 50%. In crystalline β-Ga₂O₃ a spin resonance is put down to a hole that traps itself on one O, though that is disputed. r²SCAN's search found none there, which is a miss. HSE06's direct relaxation was added after that, and so doesn't count, but traps one, with its level 0.14 eV (3% of the gap) over the valence edge. HSE06's gap of amorphous InGaZnO₄ is 21% under measured ones, and DD-PBE0's and HISS's are 8 to 9% over.", "cell": {"atoms": "In7 Ga21 Zn42 O84", "side_Å": 12.53, "film's_density_g/cm³": 5.44}, "site": "cell 3, site 121, an O that was chosen for having the largest share of its cell's highest filled level in r²SCAN", "that_O_in_the_perfect_film": {"its_metals_(and_how_many_O_each_has)": "Zn at 1.83 Å (3 O), Zn at 1.84 Å (3 O), Zn at 1.89 Å (4 O)", "Bader_charge_e": -1.27, "electron's_potential_energy_over_the_mean_at_O_eV": 0.5, "atoms_within_3.5_Å_of_it_xyz": "O 0.00 0.00 0.00; Zn 0.63 1.59 0.63; Zn 0.81 -1.42 0.85; Zn -1.54 -0.52 -0.96; O -2.91 -1.13 0.26; O -0.31 -2.97 0.97; O -1.06 -2.09 -2.19; O 2.63 -1.34 1.28; O -2.33 0.84 -2.05; O 2.36 2.23 0.14; O -0.18 2.61 2.00; O 2.32 0.09 -2.42"}, "cell's_gap_eV": {"r²SCAN": 1.51, "HSE06": 2.72, "DD-PBE0": 3.8, "HISS": 3.64, "HSE06, relaxed": 2.77}, "calculated_static_permittivity_in_the_correction": 11.7, "charges": [{"charge": "+2", "starting_structures": "47, of which 8 shared their charge with a band, or had no bond to hold it", "it_is": "a peroxide ion", "bonds": ["O–O at 1.523 Å"], "its_anions": [{"atom": "O", "its_metals_(and_how_many_O_each_has)": "Zn at 1.94 Å (3 O), Zn at 1.96 Å (4 O), Zn at 2.22 Å (4 O)", "Bader_charge_e": -0.74}, {"atom": "O", "its_metals_(and_how_many_O_each_has)": "Zn at 1.94 Å (4 O), In at 2.43 Å (5 O)", "Bader_charge_e": -0.66}], "from_the_chosen_site_Å": 1.17, "film's_change": {"furthest_move": "O by 1.46 Å", "move_over_0.5_Å": "2 O and 3 Zn", "bonds_broken": "3 Zn–O", "bonds_made": "3 Zn–O"}, "atoms_within_3.5_Å_xyz": "O 0.73 0.15 -0.16; O -0.73 -0.15 0.16; Zn -0.74 -0.27 -1.78; Zn 1.77 -1.20 0.80; Zn 1.54 1.87 0.19; O 0.68 -2.73 0.42; In -1.32 -2.38 0.92; O -1.41 1.23 -2.63; O -0.09 -1.74 -2.79; O 0.71 2.90 1.51; O -2.40 -1.15 2.14; Zn 0.22 -3.16 -1.48", "its_own_atoms'_wavenumbers_cm⁻¹": [792, 493, 407, 308, 267, 187], "formation_energy_eV": {"r²SCAN": 4.03, "HSE06": 4.51, "DD-PBE0": 5.47, "HISS": 5.53, "HSE06, relaxed": 4.53}, "of_which_the_images'_correction_in_r²SCAN_eV": 0.51}, {"charge": "+1", "starting_structures": "12, of which 12 spread the hole over many atoms", "no_form_in_r²SCAN": "r²SCAN found none here.", "the_hole_as_it_relaxed_in_HSE06_directly,_with_that_method's_lengths_and_spins": {"atoms_with_at_least_0.1_of_the_hole's_spin": [{"atom": "O", "its_metals_(and_how_many_O_each_has)": "Zn at 2.00 Å (4 O), In at 2.24 Å (6 O), Zn at 2.27 Å (4 O), Zn at 2.34 Å (5 O)", "spin": 0.76}], "from_the_chosen_site_Å": 3.13, "from_the_other_charges'_forms_Å": {"+2": 2.1}, "film's_change": {"furthest_move": "Zn by 0.49 Å", "bonds_made": "1 Zn–O"}, "formation_energy_eV": {"HSE06, relaxed": 2.45}}}], "levels_from_the_conduction_edge_eV": {"(+2/0)": {"r²SCAN": -2.02, "HSE06": -2.26, "DD-PBE0": -2.73, "HISS": -2.76, "HSE06, relaxed": -2.26}, "(+2/+1)": {"HSE06, relaxed": -2.08}, "(+1/0)": {"HSE06, relaxed": -2.45}}, "those_levels_over_the_valence_edge_eV": {"(+2/0)": {"r²SCAN": -0.5, "HSE06": 0.47, "DD-PBE0": 1.07, "HISS": 0.88, "HSE06, relaxed": 0.51}, "(+2/+1)": {"HSE06, relaxed": 0.69}, "(+1/0)": {"HSE06, relaxed": 0.32}}, "correlation_energy_U,_the_second_electron's_level_less_the_first's_eV": {"HSE06, relaxed": -0.36}, "notes": ["In r²SCAN the level (+2/0) is under the valence edge, so that charge's holes would rather be in the band."], "note_on_the_runs": "A run of rough relaxations has up to four, with the time of all and the steps of the longest.", "run_times": ["rough r²SCAN relaxations of a search, in our DFT code, 31 runs (154 atoms): 140 to 1,216 s each on 4 vCPUs (AMD EPYC, Intel Xeon).", "relaxations with a learned potential, and not DFT (154 atoms): 5 s on one shared H100.", "r²SCAN relaxation and single point, in our DFT code (154 atoms): 247 s on 8 vCPUs (AMD EPYC 9755).", "single points in HSE06, DD-PBE0, HISS, with the search for lower states, in our DFT code (154 atoms): 36 s on one H100.", "HSE06 relaxation and single point, in our DFT code, 2 runs (154 atoms): 25 to 79 s each on one H100.", "r²SCAN force constants by finite differences, in our DFT code, 2 runs (154 atoms): 279 to 626 s each on 8 vCPUs (AMD EPYC 9755).", "r²SCAN relaxation and single point, in our DFT code (154 atoms): 11 s on one H200.", "rough r²SCAN relaxations of a search, in our DFT code (154 atoms): 47 s on 8 vCPUs (AMD EPYC).", "single points in HSE06, DD-PBE0, HISS, with the search for lower states, in our DFT code (154 atoms): 47 s on one H200.", "HSE06 relaxation and single point, in our DFT code (154 atoms): 19 s on one H200.", "single points in r²SCAN, HSE06, DD-PBE0, HISS, with the search for lower states, in our DFT code (154 atoms): 92 s on one H200.", "single points in HSE06, with the search for lower states, in our DFT code (154 atoms): 34 s on one H200."]}